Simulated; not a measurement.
{"formula": "Y2Ni12P7", "space_group": "P-3", "property": "relaxed structure and formation energy", "method": {"name": "r²SCAN", "program": "dft", "known_error": "On compounds other than oxides and halides in our tests, it missed measured formation enthalpies by 0.06 eV per atom and volumes by 1.6% on average. Its competing phases and elements may have used any of our builds. Put on one zero, their energies agreed within 0.13 meV per atom in nine of ten, but about one magnetic run in fifty ended in another state."}, "notes": ["A learned potential took the relaxation's first steps, and DFT finished it. No distortion of lower symmetry was looked for, except any that an order of spins or orbitals brings, so the crystal may be unstable against one.", "The hull is built from a list of measured and predicted phases of these elements, in the same method. Most of those were relaxed by a learned potential and then loosely by DFT, which in a few left the potential's cell as it was.", "In our tests the cohesive energies of 22 transition metals missed by 0.4 eV per atom on average, and a compound carries its elements' errors in proportion.", "The states at the Fermi level are averaged over about 0.1 eV.", "A label such as Ni1 counts that element's sites, in the structure's order.", "The formation energy is relative to hcp Y (ferromagnetic in r²SCAN, unlike the real metal; the moments lower that metal by about 40 meV per Y atom), ferromagnetic fcc Ni and black P (measured enthalpies usually start from red P or else from white P, which lies higher)."], "structure": {"cell": {"a": 9, "c": 3.676}, "sites": [["Y", "2d", "1/3", "2/3", 0.2493], ["Ni", "6g", 0.0572, 0.4338, 0.7496], ["Ni", "6g", 0.1143, 0.2548, 0.2552], ["P", "1a", 0, 0, 0], ["P", "6g", 0.1106, 0.7048, 0.7494]], "relaxed_in": "r²SCAN", "before_relaxation": {"source": "a calculated one from the Alexandria database", "space_group": "P-3", "cell": {"a": 9.072, "c": 3.699}, "sites": [["Y", "2d", "1/3", "2/3", 0.2489], ["Ni", "6g", 0.0568, 0.4341, 0.7499], ["Ni", "6g", 0.114, 0.2553, 0.2549], ["P", "1a", 0, 0, 0], ["P", "6g", 0.1118, 0.7054, 0.7492]]}}, "values": {"formation_energy_eV_per_atom": -0.802, "energy_above_hull_meV_per_atom": 7, "cohesive_energy_eV_per_atom": 4.98, "band_gap_eV": 0.0, "states_at_fermi_level_per_eV_per_atom": 0.51, "unenhanced_sommerfeld_coefficient_mJ_per_K2_per_mol_of_atoms": 1.2, "density_g_per_cm3": 7.08, "volume_Å3_per_atom": 12.28, "magnetic_order": "none", "dimensions_of_bonding": 3, "is_polar": false, "nearest_neighbours_Å": {"Ni–P": 2.2, "Y–P": 2.86}, "neighbours": {"Y": "6 P at 2.86 Å, 12 Ni (6 at 2.96, 3 at 3.16 and 3 at 3.21 Å) and 2 Y at 3.68 Å [YP₆ trigonal prism; 3 more P at 3.71 Å]", "Ni1": "4 P (1 at 2.24, 1 at 2.28 and 2 at 2.31 Å), 5 Ni at 2.51 to 2.67 Å and 3 Y (2 at 2.96 and 1 at 3.16 Å) [NiP₄ tetrahedron, angles 106 to 115°]", "Ni2": "4 P at 2.20 to 2.40 Å, 7 Ni at 2.51 to 2.74 Å and 1 Y at 3.21 Å", "P1": "6 Ni at 2.20 Å", "P2": "7 Ni at 2.23 to 2.40 Å and 2 Y at 2.86 Å"}, "lowest_mixture_of_other_formulas": [{"formula": "Y6Ni20P13", "space_group": "P-6", "share_of_atoms": 0.619, "formation_energy_eV_per_atom": -0.968, "structure_is_from": "the Materials Project"}, {"formula": "Ni2P", "space_group": "Fm-3m", "share_of_atoms": 0.381, "formation_energy_eV_per_atom": -0.524, "structure_is_from": "Alexandria"}], "energy_above_that_mixture_meV_per_atom": -3}, "notes_on_the_results": {"notes": ["Through its 6 P, Y shares faces with 2 Y, edges with 12 Ni, and corners with 18 Ni. Through its 4 P, Ni1 shares edges with 3 Y and 5 Ni, and corners with 2 Y and 14 Ni (Ni–P–Ni 106 to 144°). Through its 4 P, Ni2 shares edges with 1 Y and 5 Ni, and corners with 4 Y and 13 Ni (Ni–P–Ni 71 to 180°).", "The crystal lies 7 meV per atom above another structure of this formula, one from the Materials Project in space group P-6. That structure has a formation energy of −0.808 eV per atom and 12.2 Å³ per atom, and is listed with 21 atoms in its primitive cell. On its own mesh of k-points, that structure's gap is zero in r²SCAN. The Materials Project or the COD lists a sample in that space group.", "The Ni₂P in the mixture lies 33 meV per atom below a measured form, which is in space group P-62m (COD 1537576).", "No lower state came from starting with parallel or opposed spins."]}, "run_times": {"relaxation_and_ground_state": ["The learned potential PET-OMat, first guess at the structure, which DFT may not use (21 atoms): 12 s on 4 vCPUs (AMD EPYC).", "r²SCAN single point, 2 runs (21 atoms): 17 s (144 k-points, light settings) and 29 s (45 k-points, spin-polarised) on 4 vCPUs (Intel Xeon).", "r²SCAN single point, 9 runs: from 9 s (21 atoms, 144 k-points, spin-polarised, light settings) to 52 s (42 atoms, 72 k-points, spin-polarised, light settings) on 16 vCPUs, summing to 3.6 min.", "r²SCAN relaxation (21 atoms, 160 k-points, 5 steps): 23 s on 16 vCPUs (Intel Xeon).", "r²SCAN single point with band energies (21 atoms, 192 k-points, bands at 191 k-points): 35 s on 16 vCPUs (Intel Xeon).", "Together these used 76 vCPU-minutes."]}}